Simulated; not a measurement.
{"formula": "LiCl5", "space_group": "Cm", "property": "relaxed structure and formation energy", "method": {"name": "r²SCAN+rVV10", "program": "dft", "known_error": "On layered crystals in our tests, it missed measured formation enthalpies by 0.08 eV per atom and volumes by 1.9% on average. Its competing phases and elements may have used any of our builds. Put on one zero, their energies agreed within 0.13 meV per atom in nine of ten, but about one magnetic run in fifty ended in another state."}, "notes": ["A learned potential took the relaxation's first steps, and DFT finished it. No distortion of lower symmetry was looked for, except any that an order of spins or orbitals brings, so the crystal may be unstable against one.", "The hull is built from a list of measured and predicted phases of these elements, in the same method. Most of those were relaxed by a learned potential and then loosely by DFT, which in a few left the potential's cell as it was.", "A label such as Cl1 counts that element's sites, in the structure's order.", "The formation energy is relative to bcc Li and Cl₂ molecules.", "Our list of phases has no other structure of this formula, so none was compared.", "The gap of a halide in r²SCAN+rVV10 is typically 25 to 35% too narrow, by our tests."], "caution": "Some of these results are doubtful; see the notes after them.", "structure": {"cell": {"a": 6.715, "b": 3.842, "c": 11.444, "beta": 98.04}, "sites": [["Li", "2a", 0, 0, 0], ["Cl", "2a", 0.2439, 0, 0.55], ["Cl", "2a", 0.4141, 0, 0.709], ["Cl", "2a", 0.44, 0, 0.3407], ["Cl", "2a", 0.5356, 0, 0.1779], ["Cl", "2a", 0.6567, 0, 0.9454]], "relaxed_in": "r²SCAN+rVV10", "before_relaxation": {"source": "a calculated one from the Alexandria database", "space_group": "Cm", "cell": {"a": 7.186, "b": 4.046, "c": 11.893, "beta": 98.81}, "sites": [["Li", "2a", 0, 0, 0], ["Cl", "2a", 0.3038, 0, 0.5754], ["Cl", "2a", 0.4588, 0, 0.7314], ["Cl", "2a", 0.4849, 0, 0.3618], ["Cl", "2a", 0.5618, 0, 0.2037], ["Cl", "2a", 0.6641, 0, 0.9732]]}}, "values": {"formation_energy_eV_per_atom": -0.805, "energy_above_hull_meV_per_atom": 41, "cohesive_energy_eV_per_atom": 2.17, "band_gap_eV": 2.26, "gap_is_direct": false, "least_direct_gap_eV": 2.37, "density_g_per_cm3": 2.09, "volume_Å3_per_atom": 24.36, "magnetic_order": "none", "dimensions_of_bonding": 2, "is_polar": true, "nearest_neighbours_Å": {"Cl–Cl": 2.01, "Li–Cl": 2.3}, "neighbours": {"Li": "5 Cl (1 at 2.30, 2 at 2.32 and 2 at 2.79 Å) [distorted LiCl₅ square pyramid]", "Cl1": "1 Cl at 2.01 Å", "Cl2": "1 Cl at 2.01 Å", "Cl3": "1 Cl at 2.05 Å", "Cl4": "1 Cl at 2.05 Å and 2 Li at 2.79 Å", "Cl5": "3 Li (1 at 2.30 and 2 at 2.32 Å)"}, "shortest_distances_of_other_pairs_Å": {"Li–Li": 3.84}, "lowest_mixture_of_other_formulas": [{"formula": "Cl2", "space_group": "Cmce", "share_of_atoms": 0.667, "formation_energy_eV_per_atom": -0.207, "structure_is_from": "the Materials Project"}, {"formula": "LiCl", "space_group": "Fm-3m", "share_of_atoms": 0.333, "formation_energy_eV_per_atom": -2.126, "structure_is_from": "the Materials Project"}], "energy_above_that_mixture_meV_per_atom": 41}, "notes_on_the_results": {"notes": ["The crystal's relaxation moved far from the starting structure.", "Through its 5 Cl, Li shares edges with 2 Li, and corners with 4 Li (Li–Cl–Li 114°).", "The strongest bonds, judged by their lengths, form layers and separate Cl₂ groups, and the shortest contact between those is Cl–Cl at 2.89 Å.", "No moments survive from a start with parallel spins.", "The band gap is indirect, from the zone-boundary point k = (1, 0, −0.5) to Γ. The least direct gap lies at Γ. Here k is in the reciprocal axes of the conventional cell."]}, "run_times": {"relaxation_and_ground_state": ["The learned potential PET-MAD, first guess at the structure, which DFT may not use (6 atoms): 14 s on 4 vCPUs (Intel Xeon).", "r²SCAN+rVV10 single point (6 atoms, 60 k-points, spin-polarised): 13 s on 4 vCPUs (AMD EPYC).", "r²SCAN+rVV10 relaxation (6 atoms, 60 k-points, 11 steps): 16 s on 4 vCPUs (Intel Xeon).", "r²SCAN+rVV10 relaxation (6 atoms, 288 k-points, 2 steps): 6 s on 16 vCPUs (AMD EPYC).", "r²SCAN+rVV10 single point with band energies, 3 runs (6 atoms, 72 k-points): from 9 s (bands at 11 k-points) to 17 s (bands at 137 k-points) on 4 vCPUs, summing to 36 s.", "Together these used 6.9 vCPU-minutes."]}}